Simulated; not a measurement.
{"fragment": "HCHO", "formula": "CH2O", "covered_by": "(MeCp)*, 3 in the cell, or 1.9 a nm²", "abbreviations": {"MeCp": "methylcyclopentadienyl, C6H7"}, "face": "Ru(0001)", "about": "Part of a network of reactions for the thermal atomic layer deposition of Ru on itself. The slab was cut from the crystal at rev-vdW-DF2's lattice (a = 2.711, c = 4.276 Å), and is 6.4 Å thick, with its lowest 50% of atoms held. In rev-vdW-DF2's tests of this slab with Cl, CO and an adatom, a finer k-mesh than the energies' moved an energy of adsorption by up to 0.01 eV (0.5%), a wider cell (where the site was the same) by 0.01 eV (0.6%), and more held layers by 0.07 eV (3.3%), where the percentages are of those energies' mean size.", "method": "Plane-wave PAW DFT in our DFT code. rev-vdW-DF2 made the structures and vibrations, from starts that learned potentials proposed, and r²SCAN+rVV10, optB88-vdW and RPBE are single points on those structures. optB88-vdW is close kin to rev-vdW-DF2, so their agreement shows little. RPBE has no dispersion, so it binds large fragments too weakly, to the slab and to each other. A star marks what is adsorbed. Energies are electronic, with no zero-point energy unless they say so. PET-MAD ran with D3 dispersion. The slab is Ru100, with its lowest 50 atoms held, in a cell of 1.59 nm² by 22.5 Å, with a dipole correction. Its k-mesh is 2×2 shifted for structures and 3×3 shifted for energies, which are extrapolated from a Gaussian smearing of 0.2 eV. Each energy had a search for lower electronic states. rev-vdW-DF2's also tested for a magnet, and the other methods have spin only where it found one. In a bond or a structure the slab's atoms are marked (s) and the layer's (l), and z is from the slab's highest atom under the layer alone. Atoms count as bonded within 1.22 times the sum of their covalent radii plus 0.1 Å, and hollows of different stacking aren't told apart. Wavenumbers are with the slab held still, so by the reduced mass the stretch of a bond to one of its atoms is too low, by up to about half where that atom is much the lighter. The layer is held still too, so the stretch of a heavy atom's bond to one of its light atoms can be several times too low. The layer's copies are spectators, and whatever the equation names is added to them. Every structure has that same count, which stay whole on the slab but are arranged anew, and its energy is taken against the layer alone, as its own search arranged it, which needn't be the lowest way. What is added can squeeze the spectators into the rest of a small cell, which can cost more than on a wide face at this coverage. Only a metal atom that is added, bare or in a complex, may bond to spectators, and not if one of its ligands is their like. Any other bond to one counts as another species, and so as another step. Whether such a layer would form, or last at a process's temperature, isn't tested here.", "the_layer_alone_in_rev-vdW-DF2": {"copies_by_their_bonds": {"C to 1 Ru (×5)": 2, "C to 1 Ru (×4); C to 2 Ru": 1}}, "known_errors": ["Against 9 binding energies of H, O and small molecules on Ru, Rh and Ir, derived from measurements, the mean absolute error was 0.33 eV (29% of the mean size) in rev-vdW-DF2, 0.49 (43%) in r²SCAN+rVV10, 0.33 (29%) in optB88-vdW and 0.29 (25%) in RPBE. In rev-vdW-DF2, all of them were too strong. RPBE's error is mostly that of NH₃ and two alkanes, which it binds too weakly or not at all. In rev-vdW-DF2, 7 differences between them of over 0.2 eV (0.61 on average) were 25% off, and 100% had the right sign. So rev-vdW-DF2 missed our pass mark (0.2 eV and 25%, with differences under 50% off and 85% right in sign). Trends between faces are barely tested. No measured case had a halogen, a precursor or a large ligand, or was on Mo or a compound.", "That check is of clean faces. Among spectators only two values were checked, water's binding among O on Ru and CO's barrier to burning among O on Rh (with 0.44 of a layer, against the measured 0.5), and the mean absolute error was 0.18 eV (20% of the mean size) in rev-vdW-DF2, 0.33 (37%) in r²SCAN+rVV10, 0.18 (21%) in optB88-vdW and 0.27 (30%) in RPBE. These are too few for a pass.", "A lower arrangement may exist. A fragment that is no step's reactant has seldom had such a start.", "Of 161 random states and tops on covered faces, a search twice as long from another seed found one lower by over 0.1 eV for 29 (18%), by 1.12 eV at most, and only a higher one for 25. It found one for 1 of the 2 that had none.", "In 14 random cases with no spin in the narrower cells, VASP's r²SCAN+rVV10 gave the saddles' heights over their two ends within 0.008 eV of this program's on average (1.0% of their mean size), and 0.04 eV at worst."], "search": "The learned potential PET-MAD relaxed 73 starts, and then 48 changes to the lowest. Another learned potential relaxed the lowest again. DFT relaxed 4 of the proposed structures.", "reaction": "HCHO(g) → HCHO*", "its_energy_eV": {"covered": {"rev-vdW-DF2": -1.44, "r²SCAN+rVV10": -1.71, "optB88-vdW": -1.34, "RPBE": -0.52, "range": "1.19 eV, 95% of their mean size (0.37 eV without RPBE)", "signs": "agree"}, "clean": {"rev-vdW-DF2": -1.39, "r²SCAN+rVV10": -1.61, "optB88-vdW": -1.36, "RPBE": -0.59}}, "rise_from_the_clean_face_eV": {"rev-vdW-DF2": -0.04, "r²SCAN+rVV10": -0.1, "optB88-vdW": 0.02, "RPBE": 0.07, "range": "0.17 eV, of values near zero (0.12 eV without RPBE)", "signs": "differ, but only by RPBE's"}, "in_rev-vdW-DF2": {"bonded": "C to 3 Ru; O to 1 Ru", "bonded_on_the_clean_face": "C to 1 Ru; O to 2 Ru", "bonds_to_the_slab_Å": {"C1–Ru(s)": [2.29, 2.31, 2.32], "O4–Ru(s)": [2.06]}, "own_bonds_Å": {"C1–H2": 1.16, "C1–H3": 1.14, "C1–O4": 1.34}, "bader_charge_e": -0.64, "bader_charges_e": {"C1": 0.35, "H2": 0.01, "H3": 0.03, "O4": -1.01}, "work_function_eV": {"the_layer_alone": 3.84, "with_it": 3.85}, "wavenumbers_cm-1": "123 150 262 311 370 455 990 1075 1153 1269 2352 2512", "to_the_nearest_spectators_Å": ["O4–H(l) 2.30", "O4–H(l) 2.84", "H2–H(l) 3.04"], "structure_Å": "C1 0.00 0.00 1.60; H2 0.07 1.12 1.89; H3 0.96 -0.50 1.97; O4 -1.14 -0.60 1.96; Ru(s) -1.37 -0.81 -0.08; Ru(s) 1.40 -0.82 -0.07; Ru(s) 0.01 1.56 -0.08; H(l) -2.12 -2.62 2.48; H(l) -3.80 -1.39 2.53; H(l) -1.97 3.27 2.53"}, "notes": ["Some of the clean face's values are from a cell of another width."], "run_times": ["a search for a fragment's layers with the learned potential PET-MAD (217 atoms): 6,153 s on 16 vCPUs (AMD EPYC).", "anneals by molecular dynamics, and relaxations with a learned potential, and not DFT (139 atoms): 61 s on one shared H100.", "relaxations with a learned potential, and not DFT, 2 runs (139 to 143 atoms): 2 s each on one shared H100.", "rev-vdW-DF2 relaxation of a slab in our DFT code, 8 runs (139 to 143 atoms): 289 to 1,366 s each on 16 vCPUs (AMD EPYC, Intel Xeon).", "rev-vdW-DF2 single point on a slab in our DFT code, with a search for lower electronic states, 5 runs (139 to 143 atoms): 71 to 1,580 s each on 16 vCPUs (AMD EPYC, Intel Xeon).", "a search for a fragment's poses with the learned potential PET-MAD (104 atoms): 192 s on 16 vCPUs (AMD EPYC).", "a search for a fragment's poses among spectators with the learned potential PET-MAD (143 atoms): 868 s on 16 vCPUs (Intel Xeon).", "r²SCAN+rVV10 single point on a slab in our DFT code, with a search for lower electronic states, 2 runs (139 to 143 atoms): 335 to 377 s each on 16 vCPUs (AMD EPYC).", "optB88-vdW single point on a slab in our DFT code, with a search for lower electronic states, 2 runs (139 to 143 atoms): 137 to 250 s each on 16 vCPUs (Intel Xeon).", "RPBE single point on a slab in our DFT code, with a search for lower electronic states, 2 runs (139 to 143 atoms): 64 to 79 s each on 16 vCPUs (AMD EPYC).", "rev-vdW-DF2 force constants of an adsorbate by finite differences in our DFT code (143 atoms): 778 s on 16 vCPUs (AMD EPYC)."]}